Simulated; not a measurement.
{"formula": "MgWO4", "space_group": "P2/c", "property": "the thermal expansion, the Grüneisen parameter, and the volume and bulk modulus when warm", "method": {"name": "quasi-harmonic phonons, starting from the crystal as relaxed in r²SCAN", "program": "The DFT code; the learned potential PET-OMAD; the learned potential PET-MAD; the learned potential PET-OMat", "settings": {"functional": "r2SCAN", "axes": false}, "run_in": "r²SCAN", "by_quantity": ["bulk modulus: r²SCAN, Reuss's bound at 300 K", "Grüneisen parameter: r²SCAN, quasi-harmonic to first order, at 300 K", "heat capacity: r²SCAN, quasi-harmonic to first order, at constant pressure, with the electrons' part, if any, at 300 K", "linear thermal expansion: r²SCAN, quasi-harmonic to first order, at 300 K; a mean over directions", "mean linear thermal expansion: r²SCAN, quasi-harmonic to first order; a mean over directions"], "in_general": "Phonons at a few wavevectors are calculated with the crystal pulled and pushed, after relaxing it in the chosen functional. Grüneisen's relation gives the expansion, at the volume of 0 K. Further anharmonicity and magnetic disorder are left out. For 50 simple crystals at 300 K, PBEsol and r²SCAN were typically 5–10% off measurement, and one time in ten a quarter off (Adachi, 2009; Corruccini and Gniewek, 1961; others). The DFT code gives the forces and stresses. Our own scripts take the compliance and the phonons by finite differences, and sum over the modes. Learned potentials, on structures that they relaxed, usually guide the choice of wavevectors and swelling.", "caveats": ["Learned potentials only chose its wavevectors and screened its stability.", "This first-order formula was chosen here over the full quasi-harmonic one because it matched measured expansions better, and this crystal may have been among those compared."]}, "caution": "Some of these results are doubtful; see the notes after them.", "structure": {"cell": {"a": 4.685, "b": 5.687, "c": 4.923, "beta": 90.5}, "sites": [["Mg", "2e", 0, 0.1712, 0.25], ["W", "2f", 0.5, 0.6827, 0.25], ["O", "4g", 0.243, 0.1229, 0.5995], ["O", "4g", 0.284, 0.3925, 0.0634]], "relaxed_in": "r²SCAN", "starting_structure": "a measured one from the Crystallography Open Database"}, "values": {"mean_linear_thermal_expansion_at_300_K_by_r²SCAN_in_10⁻⁶/K": 7.7, "mean_linear_thermal_expansion_from_300_to_1000_K_by_r²SCAN_in_10⁻⁶/K": 9.2, "mean_Grüneisen_parameter_at_300_K_by_r²SCAN": 1.21, "thermal_pressure_coefficient_at_300_K_by_r²SCAN_in_MPa/K": 3.3, "Reuss_bulk_modulus_at_300_K_by_r²SCAN_in_GPa": "141.1 (and 148.6 at 0 K without vibrations)", "heat_capacity_at_constant_pressure_at_300_K_by_r²SCAN_in_J/(K·mol_of_atoms)": 18.2, "volume_at_300_K_with_vibrations_by_r²SCAN_in_Å³_per_atom": "11.06 (and 10.93 without them)", "mean_linear_thermal_expansion_at_300_K_in_the_full_quasi-harmonic_approximation_by_r²SCAN_in_10⁻⁶/K": 7.9, "share_of_the_positive_part_of_the_expansion_at_300_K_that_modes_with_a_negative_Grüneisen_parameter_cancel_by_r²SCAN_in_%": 0}, "notes_on_the_results": {"notes": ["Thermal expansion, quasi-harmonic to first order, in the DFT code with r²SCAN. The phonons are frozen waves at 2 special wavevectors, in supercells of up to 24 atoms, with the crystal pulled and pushed by up to 0.8%. The wavevectors were chosen by the learned potentials PET-OMAD and PET-MAD, which give 7.4 and 8.7 × 10⁻⁶/K for the mean coefficient, on structures that the potentials relaxed and DFT didn't. In our tests such a set typically missed a denser one's mean coefficient by 1%, and one time in ten by 4%.", "At 300 K the mean linear coefficient is 7.7 × 10⁻⁶/K. The mean coefficient is 2.9 at 100 K, 6.1 at 200 K, 8.5 at 400 K, 9.0 at 500 K, 9.4 at 700 K, 9.7 at 1000 K and 9.8 at 1300 K, and averages 9.2 from 300 to 1000 K. The modes and the stiffness are kept as at 0 K, so a real crystal's coefficient usually rises further when hot.", "At 300 K the coefficient is the mean Grüneisen parameter, 1.21, times the heat capacity, 2.72 J/(K cm³), over three times the bulk modulus, 143.6 GPa by Reuss's bound, all at the volume that zero-point motion gives at 0 K. The first two multiply to the thermal pressure coefficient, by which the pressure rises at fixed volume: 3.30 MPa/K. The full quasi-harmonic approximation, which lets the crystal soften as it swells and here, as a simplification, takes each frequency as a straight line in the strain, gives 7.9 × 10⁻⁶/K, and in insulators tends to overshoot.", "The lowest third of the modes, at 186 cm⁻¹ on average and with 43% of their kinetic energy on W, have a Grüneisen parameter of 1.19, and add 3.2 × 10⁻⁶/K to the mean coefficient. For the middle third (352 cm⁻¹, 66% on O) those are 1.40 and 3.2, and for the highest (681 cm⁻¹, 93% on O) 0.92 and 1.2. In our test, a finer set of wavevectors typically moved such a parameter by under 0.1, but by up to 0.4, and a frequency by up to 6%. Modes with a negative Grüneisen parameter cancel under 1% of what the rest adds.", "Zero-point motion changes the static crystal's volume by +0.78%, and warming to 300 K by a further +0.38%, which makes 11.06 Å³ per atom. That takes the bulk modulus from the static crystal's 148.6 GPa to 141.1. The heat capacity at 300 K is 18.1 J/(K·mol of atoms) at constant volume, and 18.2 at constant pressure.", "The calculated modes' frequencies follow, in cm⁻¹ at the volume of 0 K, with each one's Grüneisen parameter under an even pressure in brackets. At q = (1/2, 0, 0), which stands for 50.0% of the zone: 83 (2.92), 86 (1.01), 87 (3.15), 136 (1.71), 157 (1.05), 189 (1.68), 212 (1.07), 219 (0.57), 234 (1.17), 265 (1.09), 268 (1.00), 275 (0.46), 279 (0.50), 297 (−0.16), 299 (2.36), 303 (1.99), 313 (1.89), 344 (0.67), 346 (1.37), 355 (1.43), 390 (1.34), 409 (1.50), 443 (1.51), 457 (1.46), 463 (0.82), 467 (1.50), 520 (0.93), 556 (0.97), 629 (0.80), 686 (0.78), 688 (0.96), 693 (0.76), 772 (0.77), 886 (0.69), 890 (0.64), 916 (0.66). At q = (1/2, 1/2, 0), which stands for 50.0% of the zone: 92 (0.43), 97 (0.46), 101 (0.77), 106 (1.87), 156 (0.98), 201 (0.78), 205 (0.39), 232 (2.60), 256 (1.92), 258 (0.12), 266 (0.35), 273 (0.79), 289 (1.59), 293 (1.41), 296 (2.00), 321 (2.41), 325 (0.76), 333 (2.21), 344 (1.13), 360 (0.81), 382 (1.38), 411 (1.54), 420 (1.75), 438 (0.62), 465 (1.21), 489 (1.39), 501 (0.94), 563 (0.92), 639 (0.86), 684 (0.97), 689 (0.76), 698 (0.75), 785 (0.67), 865 (0.58), 892 (0.70), 913 (0.68). Here q is in the reciprocal axes of the conventional cell.", "In DFT the crystal is stable at the wavevectors that were calculated, near the volume that zero-point motion gives it, and hasn't been tested elsewhere. It is stable throughout the zone in the learned potentials PET-OMAD, PET-MAD and PET-OMat, on structures that the potentials relaxed and DFT didn't. Left out are defects, melting and other changes of phase, and any anharmonicity beyond the modes' shift with strain."], "on_the_method": {"caveats": ["The wavevectors were chosen by the learned potentials PET-OMAD and PET-MAD, which give 7.4 and 8.7 × 10⁻⁶/K for the mean coefficient, on structures that the potentials relaxed and DFT didn't. In our tests such a set typically missed a denser one's mean coefficient by 1%, and one time in ten by 4%.", "For the middle third (352 cm⁻¹, 66% on O) those are 1.40 and 3.2, and for the highest (681 cm⁻¹, 93% on O) 0.92 and 1.2. In our test, a finer set of wavevectors typically moved such a parameter by under 0.1, but by up to 0.4, and a frequency by up to 6%."]}}, "run_times": {"this_calculation": ["The learned potential PET-OMAD, relaxation, and quasi-harmonic phonons in supercells (12-atom unit cell): 76 s on 4 vCPUs (AMD EPYC).", "The learned potential PET-MAD, relaxation, and quasi-harmonic phonons in supercells (12-atom unit cell): 1.8 min on 4 vCPUs (AMD EPYC).", "The learned potential PET-OMat, relaxation, and quasi-harmonic phonons in supercells (12-atom unit cell): 76 s on 4 vCPUs (AMD EPYC).", "r²SCAN single point, 64 runs: from 9 s (12 atoms, 160 k-points) to 99 s (24 atoms, 36 k-points) on 4 vCPUs, summing to 31 min.", "Together these used 2.4 vCPU-hours."]}}